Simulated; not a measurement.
{"formula": "K2PdS2", "space_group": "Immm", "property": "effective masses", "method": {"name": "r²SCAN without spin–orbit coupling or phonons, as the bare bands' conductivity masses, averaged over each edge's carriers at 300 K", "program": "Our DFT code and BoltzTraP2 26.3.1"}, "notes": ["A carrier's mass is the harmonic mean over directions.", "The distance to the next band is the least at one k-point, among the states within 0.1 eV of the edge.", "Coordinates of k are in the reciprocal axes of the conventional cell.", "The remaining notes are on the crystal's structure and ground state.", "The gap in r²SCAN is typically 20 to 30% too narrow, by our tests."], "caution": "Some of these results are doubtful; see the notes after them.", "structure": {"cell": {"a": 3.614, "b": 7.143, "c": 9.363}, "sites": [["K", "4i", 0, 0, 0.3085], ["Pd", "2b", 0, 0.5, 0.5], ["S", "4g", 0, 0.2172, 0]], "relaxed_in": "r²SCAN", "starting_structure": "a calculated one from the Materials Project"}, "values": {"electron_mass_mₑ": 0.76, "electron_masses_by_direction_mₑ": {"along a": 0.42, "along b": 0.67, "along c": 31}, "electron_density_of_states_mass_mₑ": 3.4, "effective_density_of_conduction_states_at_300_K_per_cm3": 1.6e+20, "conduction_bottom_at": "near k = (0.27, 0.51, 0)", "distance_to_the_next_conduction_band_eV": 2.7, "hole_mass_mₑ": 1.8, "hole_masses_by_direction_mₑ": {"along a": 0.73, "along b": 3.9, "along c": 25}, "hole_density_of_states_mass_mₑ": 7.6, "effective_density_of_valence_states_at_300_K_per_cm3": 5.2e+20, "valence_top_at": "zone-boundary point k = (0, 0, 1)", "distance_to_the_next_valence_band_eV": 0.4}, "ground_state": {"method": "r²SCAN", "program": "our DFT code", "energy_above_hull_meV_per_atom": 0, "magnetic_order": "none"}, "repeats": [{"of": "a calculation of effective masses", "report": ["Carrier masses, on the structure that our DFT code relaxed, by BoltzTraP2 on VASP's bands in r²SCAN without spin–orbit coupling, whose gap is 1.29 eV. They are averaged over the carriers in all of a band edge's valleys at 300 K, with one relaxation time. Below, k is in the reciprocal axes of the conventional cell.", "Electrons, whose edge lies at a point near k = (0.26, 0.5, 0): 0.42 mₑ along a, 0.67 along b and 32.2 along c, with a harmonic mean of 0.76. Their density-of-states mass, with all bands and valleys, is 3.39 mₑ. At the edge's own wavevector, the next band lies 3.15 eV higher. Among the states within 0.1 eV of the edge, that vertical distance falls to about 2.72 eV.", "Holes, whose edge lies at the zone-boundary point k = (0, 0, 1): 0.73 mₑ along a, 3.93 along b and 25.0 along c, with a harmonic mean of 1.81. Their density-of-states mass, with all bands and valleys, is 7.38 mₑ. At the edge's own wavevector, the next band lies 0.58 eV lower. Among the states within 0.1 eV of the edge, that vertical distance falls to about 0.40 eV.", "Each run chooses its own uniform k-mesh, which here has 432 points, so part of any difference from another run may be the mesh's."], "run_times": {"this_calculation": ["BoltzTraP2, band interpolation and Boltzmann transport (5 atoms, 3 bands, 699 irreducible k-points): 45 s on 4 vCPUs (AMD EPYC)."]}}], "notes_on_the_results": {"notes": ["HSE06 puts the valence top near k = (0.47, 0, 0), so the holes' masses may differ from these.", "The gap of these bands, 1.30 eV, is well under HSE06's with spin–orbit coupling, 2.23, so their edges may be other states than the real ones, or have other shapes.", "The remaining notes are on the crystal's structure and ground state.", "Learned potentials relaxed some other structures of this formula and put them higher, and DFT didn't calculate them, so one may still be lower."], "on_the_method": {"known_error": "These bands' gap is far from HSE06's, which our tests don't cover, and a light band's mass can then be off by a factor of two or more."}}, "run_times": {"this_property": ["Our DFT code, r²SCAN single point with band energies, 7 runs (5 atoms, 80 k-points): from 5 s (bands at 1 k-point) to 15 s (bands at 320 k-points) on 4 vCPUs (AMD EPYC), summing to 75 s.", "BoltzTraP2, band interpolation and Boltzmann transport (5 atoms, 3 bands, 699 irreducible k-points): 31 s on 4 vCPUs (Intel Xeon).", "Together these used 7.1 vCPU-minutes."]}}